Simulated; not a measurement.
{"formula": "CrIrO4", "space_group": "I4_1md", "property": "altermagnetism and spin splitting", "method": {"name": "r²SCAN+U (U = 1 eV on Cr)", "program": "dft", "known_error": "Its classing of a given order agreed with a second analysis for all 137 antiferromagnets in our tests, so it is as sure as the calculated order and structure."}, "notes": ["The values leave out spin–orbit coupling.", "The remaining notes are on the crystal's structure and ground state.", "A non-collinear magnetic order, of which none was calculated, may be lower.", "The magnetic orders were compared without spin–orbit coupling, which is strong on Ir, and can change which is lowest.", "r²SCAN+U can choose the wrong magnetic order, or give one to a crystal that really has none."], "caution": "The crystal's structure or ground state is in some doubt; see the notes after the results.", "values": {"is_altermagnet": false, "largest_spin_moment_within_a_sphere_μB": 2.19, "best_other_order_less_best_altermagnet_meV_per_magnetic_atom": -77}, "structure": {"cell": {"a": 6.331, "c": 6.099}, "sites": [["Cr", "4a", 0, 0, 0], ["Ir", "4a", 0, 0, 0.4921], ["O", "8b", 0, 0.1956, 0.2426], ["O", "8b", 0, 0.1952, 0.7468]], "relaxed_in": "r²SCAN+U (U = 1 eV on Cr)", "starting_structure": "a calculated one from the Alexandria database"}, "ground_state": {"method": "r²SCAN+U", "program": "dft", "energy_above_hull_meV_per_atom": 0, "magnetic_order": "antiferromagnetic"}, "notes_on_the_results": {"notes": ["In the calculated order, spins are opposed in 1/4 of the Cr–Cr pairs at 3.51 Å. The real crystal's pattern can be another.", "It isn't an altermagnet, since a translation takes one spin's atoms to the other's, which makes the two spins' bands the same at every k-point. Of the orders that were searched, the best altermagnet lies 77 meV per Cr higher. That compares the best order of each sort on the structure and k-points of the search's rougher runs, and so leaves out what each gains by relaxing.", "The remaining notes are on the crystal's structure and ground state.", "The crystal comes out as a metal with its U, which suits insulators: a U favours moments, and an order of charges or orbitals that would open a gap can be missed.", "Spin–orbit coupling takes the ground state's density of states at the Fermi level from 0.33 to 0.41 per eV per atom."]}}